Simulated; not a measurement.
{"formula": "RbAuInCl6", "space_group": "C2", "property": "magnetic ground state among collinear orders", "method": {"name": "r²SCAN+rVV10", "program": "dft", "known_error": "On insulators without a U in our tests, it told rightly whether a magnet has a net moment or is an antiferromagnet in 124 of 135, missed measured ordered moments by 0.4 μB on average, and gave an order to 9 of 22 that really have none. Its competing phases and elements may have used any of our builds. Put on one zero, their energies agreed within 0.13 meV per atom in nine of ten, but about one magnetic run in fifty ended in another state."}, "notes": ["The moments are spins alone, and a site's is that within a sphere whose radius is about 0.4 of its atom's shortest bond.", "A label such as Cl1 counts that element's sites, in the structure's order.", "The values with spin–orbit coupling rest on a further run, with no atom moved and the spins started along c. All the others leave it out.", "Without a U, the gap in r²SCAN+rVV10 of a compound with moments on an open d shell can be several times too narrow."], "caution": "Some of these results are doubtful; see the notes after them.", "values": {"magnetic_order": "antiferromagnetic", "kind_of_order_is_decided_in_this_method": false, "net_moment_μB_per_formula_unit": 0.0, "site_moments_μB": {"Au": [0.45, -0.45], "Cl1": [0.11, -0.11], "Cl3": [0.1, -0.1]}, "with_spin_orbit": {"sizes_of_spin_moments_μB": {"Au": 0.45}}, "without_it_on_the_same_k_points": {"sizes_of_spin_moments_μB": {"Au": 0.45}}, "list_of_orders": [{"order": "the ground state's order (spins opposed in half of the Au–Au pairs at 6.48 Å and none at 7.04 Å)", "energy_meV_per_magnetic_atom": -0.7}, {"order": "spins opposed in half of the Au–Au pairs at 6.48 Å and all at 7.04 Å", "energy_meV_per_magnetic_atom": -0.6}, {"order": "spins opposed in all of the Au–Au pairs at 6.48 Å and all at 7.04 Å", "energy_meV_per_magnetic_atom": -0.5}, {"order": "spins opposed in all of the Au–Au pairs at 6.48 Å and none at 7.04 Å", "energy_meV_per_magnetic_atom": -0.4}, {"order": "parallel spins", "energy_meV_per_magnetic_atom": 0}]}, "structure": {"cell": {"a": 7.19, "b": 10.786, "c": 7.04, "beta": 96.99}, "sites": [["Rb", "2a", 0, 0, 0], ["Au", "2b", 0, 0.7088, 0.5], ["In", "2b", 0, 0.3565, 0.5], ["Cl", "4c", 0.1245, 0.5427, 0.7123], ["Cl", "4c", 0.1609, 0.2235, 0.7461], ["Cl", "4c", 0.2, 0.866, 0.672]], "relaxed_in": "r²SCAN+rVV10", "starting_structure": "a calculated one from the Alexandria database"}, "ground_state": {"method": "r²SCAN+rVV10", "program": "dft", "energy_above_hull_meV_per_atom": 87}, "notes_on_the_results": {"notes": ["By their coarse meshes of k-points, the list's energies can be several meV off.", "The lowest orders that were compared lie within 1 meV per magnetic atom of each other, so in this method the crystal would order only below about 10 K, if at all, unless other pairs of spins couple more strongly.", "The magnetic order is undecided, since the lowest states are too close to rank with confidence. One of them has a net moment of 1.0 μB per formula unit, and the values are for another. Spins are opposed in half of the Au–Au pairs at 6.48 Å and in none at 7.04 Å. The spins form alternating (110) layers, 6.0 Å apart. With its spins parallel, the net moment is 1.00 μB per formula unit, which counts the spin outside the spheres too.", "This is the lowest state found from seven collinear starts. The list's distances and energies, per Au, are from rougher runs with fewer k-points, on the structure relaxed from parallel spins. With the full k-points, and relaxed only where that promised a gain, this state lies 0.7 meV per Au below parallel spins. Relaxing this order promised next to no gain, so its structure is the one to which the parallel start relaxed. The gap depends on the order: in r²SCAN+rVV10 and on the same k-points, another state, with a net moment of 1.0 μB per formula unit, has a gap that is 0.09 eV narrower. The list leaves out further states, from −0.3 up."]}}